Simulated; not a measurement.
{"formula": "PdAu", "space_group": "C2/m", "property": "electric field gradients and quadrupole couplings", "method": {"name": "r²SCAN", "program": "our DFT code", "known_error": "These runs use's own PAW data, which differ from the ground state's."}, "notes": ["The gradients are for atoms at rest. Vzz is the tensor's principal value of largest size. A coupling is the size of eQVzz/h, for the isotope's tabulated quadrupole moment Q (Stone, IAEA, INDC(NDS)-0833, 2021).", "Spin–orbit coupling is left out, which can move the gradients at and beside Au. In our tests it moved some heavy elements' by next to nothing, and Bi's in Bi₂Se₃ by over half."], "caution": "Some of these results are doubtful; see the notes after them.", "structure": {"cell": {"a": 9.417, "b": 2.86, "c": 4.886, "beta": 100.32}, "sites": [["Pd", "4i", 0.1265, 0, 0.3736], ["Au", "4i", 0.3768, 0, 0.1324]], "relaxed_in": "r²SCAN", "starting_structure": "a calculated one from the Alexandria database"}, "values": {"sites": {"Pd": {"Vzz_1e21_V_per_m2": -0.88, "asymmetry": 0.81, "isotope": "105Pd", "quadrupole_coupling_size_MHz": 14.0, "highest_NQR_line_MHz": 3.83}, "Au": {"Vzz_1e21_V_per_m2": -0.92, "asymmetry": 0.82, "Vzz_axis": "at 33° to its shortest bond (to Pd)", "isotope": "197Au", "quadrupole_coupling_size_MHz": 12.2, "highest_NQR_line_MHz": 6.74}}}, "ground_state": {"method": "r²SCAN", "program": "our DFT code", "energy_above_hull_meV_per_atom": 20, "magnetic_order": "none"}, "notes_on_the_results": {"notes": ["By Löwdin's projections in our DFT code, Au's d orbitals hold 9.74 electrons, and dxy + dx²−y² − (dxz + dyz)/2 − dz² is 0.00, with z along the axis of Vzz. These counts move charge from anions to cations, so they compare only between sites with like neighbours, and to about 0.03 electron. A positive imbalance makes Vzz more positive, but uneven p orbitals, which aren't counted, often outweigh it.", "The gradient at Pd is what is left of large parts that cancel. In our repeats of gradients over 0.3 × 10²¹ V/m² that passed our other checks, our DFT code's and VASP's sizes differed by over a quarter at 3 of 36 sites of Pd.", "The gradient at Au is less sure than the known error says. Those of linear gold(I) were 11 to 38% too small, and those of square-planar gold(III) up to 1.9 mm/s off, most of all where the measured one is near zero.", "At Pd, a coarser mesh of k-points may change the gradient by up to a quarter, or by 0.04 × 10²¹ V/m² where it is small.", "Where the asymmetry is near 1, Vzz's sign and axis say little.", "The remaining notes are on the crystal's structure and ground state.", "The crystal lies 20 meV per atom above another structure of this formula, one from our own calculations in space group I4_1/amd."]}, "run_times": {"this_property": ["Our DFT code, r²SCAN single point with electric field gradients (4 atoms, 16,000 k-points): 82 s on 16 vCPUs (Intel Xeon).", "Our DFT code, r²SCAN single point with electric field gradients on a coarser k-mesh as a check (4 atoms, 6,480 k-points): 2.1 min on 4 vCPUs (Intel Xeon).", "Our DFT code, r²SCAN single point (4 atoms, 3,430 k-points): 12 s on 16 vCPUs (AMD EPYC).", "Together these used 33 vCPU-minutes."]}}